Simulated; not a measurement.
{"formula": "MgB2", "space_group": "P6/mmm", "property": "the optical frequencies, with the atoms that move in each", "method": {"name": "lattice dynamics at Γ, starting from the crystal as relaxed in BEEF-vdW", "program": "VASP 6.6.1", "run_in": "BEEF-vdW", "as_run": ["VASP calculated the vibrations at Γ from displacements in BEEF-vdW, for the relaxed crystal."], "in_general": "The harmonic frequencies at the zone centre of the primitive cell are calculated in the ground state's own method and magnetic order, for a metal or an insulator. They leave out the longitudinal shift, anharmonicity and the rest of the zone, so they can't show that a crystal is stable. Against 15 or more crystals' measurements, r²SCAN's and HSE06's highest frequency was typically 2 or 3% off, more if soft. Our DFT code gives the force constants, or VASP the forces on displaced atoms, from which our own scripts take them. The scripts impose the crystal's symmetry and the acoustic sum rule, and find the modes."}, "notes": ["VASP calculated the vibrations at Γ from displacements in BEEF-vdW, for the relaxed crystal."], "values": {"lowest_optical_vibration_at_Γ_in_cm⁻¹": 336, "highest_vibration_at_Γ_without_the_longitudinal_shift_in_cm⁻¹": 681}, "structure": {"cell": {"a": 3.079, "c": 3.525}, "sites": [["Mg", "1a", 0, 0, 0], ["B", "2d", "1/3", "2/3", 0.5]], "relaxed_in": "BEEF-vdW", "starting_structure": "a measured one from the Crystallography Open Database"}, "notes_on_the_results": {"notes": ["Optical vibrations at Γ in cm⁻¹, each with the element that has the largest share of its kinetic energy: 336 (×2, 53% B), 407 (53% B), 535 (×2, 100% B), 681 (100% B).", "Each element's frequency in cm⁻¹, if one of its atoms moved in every primitive cell, all in step, with the other atoms held, as a root mean square over sites and directions: Mg 248 and B 456. That leaves out the forces between an atom and its own copies, the nearest 3.1 Å away, so an atom that moved alone could be far faster. The root mean square of all the frequencies at Γ, with the three acoustic ones as zero, is 399 cm⁻¹."]}, "run_times": {"this_calculation": ["VASP, BEEF-vdW forces in one displaced cell for Γ phonons, 8 runs (3 atoms, 8,379 k-points): 38 s to 2.4 min each on 16 vCPUs, summing to 10 min."]}}